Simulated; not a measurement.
{"formula": "CsLiSO4", "space_group": "Pnma", "property": "the elastic constants, and the bulk, shear and Young's moduli", "method": {"name": "small strains, starting from the crystal as relaxed in MS2", "program": "VASP 6.6.1", "run_in": "MS2", "as_run": ["VASP strained the relaxed crystal, in MS2."], "in_general": "The cell is strained slightly along each independent direction, its atoms are relaxed, and the elastic constants are read from the stresses, in the ground state's own method and magnetic order. The moduli are Hill's means for a dense polycrystal at 0 K. They say how a perfect crystal gives at first, and nothing of when it yields or breaks. Our DFT code, VASP or ABINIT gives the forces and stresses, and our own scripts fit the constants to them. Outside our DFT code they also relax the atoms, and they correct VASP's stress for its cutoff."}, "notes": ["VASP strained the relaxed crystal, in MS2."], "caution": "Some of these results are doubtful; see the notes after them.", "structure": {"cell": {"a": 8.731, "b": 5.446, "c": 9.549}, "sites": [["Cs", "4c", 0.0046, 0.25, 0.2152], ["Li", "4c", 0.3239, 0.25, 0.9162], ["S", "4c", 0.2091, 0.25, 0.5796], ["O", "4c", 0.0406, 0.25, 0.5822], ["O", "4c", 0.2693, 0.25, 0.7239], ["O", "8d", 0.234, 0.5289, 0.0054]], "relaxed_in": "MS2", "starting_structure": "a measured one from the Crystallography Open Database"}, "values": {"bulk_modulus_in_GPa": null, "shear_modulus_in_GPa": null, "Young's_modulus_in_GPa": null}, "notes_on_the_results": {"notes": ["Stiffness: a strain of about 1% moves atoms by up to 0.32 Å, too far for the stresses to be taken as linear in it, so there are no reliable elastic constants. The crystal is very soft along that motion, or unstable. Atoms of the site O2 move furthest, one of them roughly along b, under the strain ε₁ = +1%, ε₄ = +1.5% (x along a and y in the plane of a and b).", "A linear fit to the stresses all the same gives, in GPa, C₁₁ = 29.8, C₁₂ = 17.4, C₁₃ = 19.7, C₂₂ = 67.6, C₂₃ = 30.9, C₃₃ = 67.7, C₄₄ = 10.9, C₅₅ = 15.6, C₆₆ = 11.1 (atoms relaxed under strains of about 1%, x along a and y in the plane of a and b). Hill's mean of those gives a bulk modulus of 30.1 GPa and a shear modulus of 13.4 GPa. These numbers may be far off, and don't count as results."]}, "run_times": {"this_calculation": ["The learned potential PET-OMat, finite-difference Hessian to precondition DFT's relaxation, 6 runs (28 atoms): 13 to 14 s each on 4 vCPUs (AMD EPYC), summing to 79 s.", "VASP, MS2 relaxation in a fixed cell for the elastic constants, 5 runs (28 atoms, 54 k-points): from 34 min (5 steps) to 2.2 h (24 steps) on 16 vCPUs, summing to 6.2 h.", "VASP, MS2 relaxation in a fixed cell for the elastic constants, unconverged (28 atoms, 54 k-points, 26 steps): 1.8 h on 16 vCPUs (AMD EPYC).", "VASP, MS2 single point for the elastic constants (28 atoms, 54 k-points): 8.0 min on 16 vCPUs (AMD EPYC).", "Together these used 131 vCPU-hours."]}}